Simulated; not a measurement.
{"formula": "SrMn2Sb2", "space_group": "P-3m1", "property": "magnetic ground state among collinear orders", "method": {"name": "r²SCAN+rVV10", "program": "dft", "known_error": "On insulators without a U in our tests, it told rightly whether a magnet has a net moment or is an antiferromagnet in 124 of 135, missed measured ordered moments by 0.4 μB on average, and gave an order to 9 of 22 that really have none. Its competing phases and elements may have used one too. Put on one zero, their energies agreed within 0.13 meV per atom in nine of ten, but about one magnetic run in fifty ended in another state."}, "notes": ["The moments are spins alone, and a site's is that within a sphere whose radius is about 0.4 of its atom's shortest bond.", "The values with spin–orbit coupling rest on a further run, with no atom moved and the spins started along c. All the others leave it out.", "Without a U, the gap in r²SCAN+rVV10 of a compound with moments on an open d shell can be several times too narrow.", "With spin–orbit coupling a gap in r²SCAN+rVV10 is usually too narrow, so it needn't be nearer the real one than the gap without."], "caution": "Some of these results are doubtful; see the notes after them.", "structure": {"cell": {"a": 4.563, "c": 7.708}, "sites": [["Sr", "1a", 0, 0, 0], ["Mn", "2d", "1/3", "2/3", 0.3828], ["Sb", "2d", "1/3", "2/3", 0.7342]], "relaxed_in": "r²SCAN+rVV10", "starting_structure": "a calculated one from the Materials Project"}, "values": {"magnetic_order": "antiferromagnetic", "kind_of_order_is_decided_in_this_method": true, "net_moment_μB_per_formula_unit": 0.0, "site_moments_μB": {"Mn": [4.24, -4.24]}, "with_spin_orbit": {"sizes_of_spin_moments_μB": {"Mn": 4.24}}, "without_it_on_the_same_k_points": {"sizes_of_spin_moments_μB": {"Mn": 4.24}}, "list_of_orders": [{"order": "the ground state's order (spins opposed in all of the Mn–Mn pairs at 3.30 Å, all at 5.67 Å and all at 6.39 Å)", "energy_meV_per_magnetic_atom": -206}, {"order": "spins opposed in all of the Mn–Mn pairs at 3.30 Å, all at 5.67 Å and none at 6.39 Å", "energy_meV_per_magnetic_atom": -197}, {"order": "spins opposed in 2/3 of the Mn–Mn pairs at 3.30 Å, 1/3 at 5.67 Å and 1/3 at 6.39 Å", "energy_meV_per_magnetic_atom": -196}, {"order": "spins opposed in 2/3 of the Mn–Mn pairs at 3.30 Å, 1/3 at 5.67 Å and 2/3 at 6.39 Å", "energy_meV_per_magnetic_atom": -194}, {"order": "parallel spins", "energy_meV_per_magnetic_atom": 0}]}, "measured": ["The measured magnetic order is antiferromagnetic, from magnetic susceptibility and heat capacity, on a single crystal, at low temperature (Sangeetha et al., arXiv:1710.05976, 2017).", "A real order can be non-collinear, or repeat over a longer distance than any of the few arrangements that are calculated."], "ground_state": {"method": "r²SCAN+rVV10", "program": "dft", "energy_above_hull_meV_per_atom": 0}, "notes_on_the_results": {"notes": ["By their coarse meshes of k-points, the list's energies can be several meV off.", "Spins are opposed in all of the Mn–Mn pairs at 3.19 Å and in none at 4.56 Å. The spins form alternating (001) layers, 1.8 to 5.9 Å apart.", "This is the lowest state found from ten collinear starts. The list's distances and energies, per Mn, are from rougher runs with fewer k-points, on the structure relaxed from parallel spins. With the two compared states relaxed and with the full k-points, this state lies 229 meV per Mn below parallel spins. The list leaves out further states, from −192 up. In the list, the state at 0 is a metal."]}}